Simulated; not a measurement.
{"formula": "Sc2ZnAl3", "space_group": "P6_3/mmc", "property": "plasma frequency and Fermi velocity", "method": {"name": "r²SCAN", "program": "The DFT code and BoltzTraP2 26.3.1", "known_error": "In our tests on 28 metals, its plasma frequencies missed the measured ones by 13% in the median and were mostly too high, most of all in the magnets Fe and FeSn, at 1.7 and 2.6 times the measured."}, "notes": ["BoltzTraP2 interpolated the bands from 198 irreducible k-points. The sums over the Fermi surface are at 300 K, without spin–orbit coupling. The plasma frequency is Drude's, unscreened. All electrons are taken to have one mean free path λ, which isn't calculated. Correlations that make electrons heavier are left out.", "These are the figures of the magnetic order that is given, and can change much with that order."], "caution": "The crystal's structure or ground state is in some doubt; see the notes after the results.", "values": {"plasma_frequency_eV": 3.67, "rms_fermi_velocity_1e5_m_per_s": 3.71, "resistivity_times_mean_free_path_1e-16_ohm_m2": 14.4, "lowest_plasma_frequency_eV": 3.6, "highest_plasma_frequency_eV": 3.8, "resistivity_times_mean_free_path_along_best_axis_1e-16_ohm_m2": 13.5, "resistivity_times_mean_free_path_along_worst_axis_1e-16_ohm_m2": 14.9, "spin_polarisation_of_current_percent": -7}, "structure": {"cell": {"a": 5.351, "c": 8.513}, "sites": [["Sc", "4f", "1/3", "2/3", 0.0691], ["Zn", "2a", 0, 0, 0], ["Al", "6h", 0.8297, 0.6594, 0.25]], "relaxed_in": "r²SCAN", "starting_structure": "a calculated one from the Alexandria database"}, "ground_state": {"method": "r²SCAN", "program": "dft", "energy_above_hull_meV_per_atom": 17, "magnetic_order": "ferromagnetic", "kind_of_order_is_decided_in_this_method": false}, "notes_on_the_results": {"notes": ["The plasma frequency is 3.60 eV in the ab plane and 3.80 along c, with a root mean square of 3.67.", "The resistivity times λ is 14.9 × 10⁻¹⁶ Ω m² in the ab plane and 13.5 along c, with a harmonic mean of 14.4.", "The mean plasma frequency is 2.50 eV for the majority spin and 2.69 eV for the minority spin, which add in squares. In these sums the two spins have 0.36 and 0.30 states per eV and atom, with root-mean-square velocities of 3.43 and 4.02 × 10⁵ m/s. With one relaxation time, the current's spin polarisation is 7%, in favour of the minority spin.", "The remaining notes are on the crystal's structure and ground state.", "Another structure of this formula, one built by analogy with a form of Zr₂ZnAl₃, in space group R-3m, lies 15 meV per atom below the crystal.", "The magnetic order is undecided, since the lowest states are too close to rank with confidence. DFT often gives a metal weak moments that the real one lacks, so this one's may not be real."]}, "run_times": {"this_property": ["r²SCAN single point with band energies, 5 runs (12 atoms, 486 k-points, spin-polarised): from 15 s (bands at 95 k-points) to 24 s (bands at 320 k-points) on 16 vCPUs (AMD EPYC), summing to 91 s.", "BoltzTraP2, band interpolation and Boltzmann transport, 3 runs (12 atoms): from 4 s (13 bands, 48 irreducible k-points) to 6 s (14 bands, 198 irreducible k-points) on 4 vCPUs (AMD EPYC), summing to 15 s.", "Together these used 25 vCPU-minutes."]}}